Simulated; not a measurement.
{"formula": "AgZrO(AsO4)", "space_group": "C2/c", "property": "orbital make-up of the electronic states", "method": {"name": "r²SCAN, with Löwdin's projections of the states", "program": "our DFT code", "known_error": "In our tests on 61 crystals, our DFT code and VASP agreed within 0.05 eV on a centre and 1 point on a share nine times in ten, but another choice of orbitals often changes a share by 10 to 60% of itself, and typically moves a centre by 0.1 eV, or by 0.3 for an early metal's d and 0.7 for a metal's p."}, "notes": ["Our DFT code projects the states on free atoms' orbitals, made orthogonal by Löwdin's method, and our own script averages over energy, so counts and shares are approximate.", "A shell's centre is the mean energy of the middle 80% of its filled states, over all its element's atoms, and its marks are the means around their 10% and 90% points. Its count includes its share of the bonds, so a formally empty shell has one too.", "What a shell has below the lowest energy that is counted, as in the 2s bands of N, O and F, is left out, so its count can be short.", "Energies are from the valence-band top, and states are counted down to −12 eV, or −17 for As 4s. A shell may have gaps between its marks, so its centre is a mean and needn't be a level. Weight in a distant band can pull a mark far out, and the centre too.", "The shares of the highest filled and the lowest empty state are means over any states that are degenerate with them. Those within 0.3 eV can differ, since a flatter band nearby can outweigh that state.", "The remaining notes are on the crystal's structure and ground state.", "r²SCAN puts Cu's and Ag's filled d levels too high, so such a compound's gap is typically 0.8 to 1.5 eV too narrow, and can close."], "caution": "Some of these results are doubtful; see the notes after them.", "structure": {"cell": {"a": 7.191, "b": 9.022, "c": 7.657, "beta": 115.51}, "sites": [["Ag", "4e", 0, 0.3226, 0.25], ["Zr", "4a", 0, 0, 0], ["As", "4e", 0, 0.6751, 0.25], ["O", "4e", 0, 0.0717, 0.25], ["O", "8f", 0.0878, 0.2182, 0.6205], ["O", "8f", 0.1844, 0.4393, 0.9018]], "relaxed_in": "r²SCAN", "starting_structure": "a calculated one from the Alexandria database"}, "values": {"filled_shells": {"Ag 4d": {"electrons_per_atom": 9.9, "centre_eV": -1.23, "lower_mark_eV": -3.0, "upper_mark_eV": -0.3}, "Zr 4d": {"electrons_per_atom": 1.7, "centre_eV": -4.08, "lower_mark_eV": -6.9, "upper_mark_eV": -1.7}, "As 4s": {"electrons_per_atom": 0.5, "centre_eV": -9.58, "lower_mark_eV": -9.8, "upper_mark_eV": -9.1}, "As 4p": {"electrons_per_atom": 1.2, "centre_eV": -6.02, "lower_mark_eV": -6.5, "upper_mark_eV": -3.9}, "O 2p": {"electrons_per_atom": 5.0, "centre_eV": -3.43, "lower_mark_eV": -6.5, "upper_mark_eV": -1.3}}, "shares_within_0.3_eV_of_the_valence_band_top_percent": {"Ag 4d": 59, "O 2p": 34, "Zr 4d": 3, "the rest": 4}, "shares_within_0.3_eV_of_the_conduction_band_bottom_percent": {"O 2p": 12, "As 4s": 11, "Zr 4d": 8, "Ag 4d": 2, "the rest": 66}, "shares_of_the_highest_filled_state_percent": {"Ag 4d": 57, "O 2p": 39, "the rest": 4}, "shares_of_the_lowest_empty_state_percent": {"As 4s": 10, "O 2p": 10, "Zr 4d": 7, "Ag 4d": 3, "the rest": 70}}, "ground_state": {"method": "r²SCAN", "program": "our DFT code", "energy_above_hull_meV_per_atom": 27, "magnetic_order": "none"}, "notes_on_the_results": {"notes": ["The rest of the states lies in shells that aren't named, such as most elements' outer s, or in no orbital, as between the atoms. At the conduction-band bottom it is so large that the named shells are a poor description. Most metals' empty p shells aren't projected on, so their neighbours' counts and shares take in part of that weight."]}, "run_times": {"this_property": ["Our DFT code, r²SCAN single point with density of states (16 atoms, 100 k-points, 968-point k-mesh for the density of states): 36 s on 16 vCPUs (AMD EPYC)."]}}